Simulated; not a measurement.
{"formula": "Ba5Ge3F", "space_group": "I4/mcm", "property": "core-level binding energy in X-ray photoemission", "of": {"line": "F 1s"}, "method": {"name": "HSE06 without the valence electrons' spin–orbit coupling, with a core electron lifted to the Fermi level on one atom in a supercell of 36 atoms, and the valence electrons relaxed (ΔSCF)", "program": "dft", "known_error": "In our tests without moments, this calculation in HSE06 missed 25 measured lines of B to Ti by 0.45 eV on average, mostly on the low side."}, "notes": ["The energies are the calculation's own, with no measured line to set their scale. In the supercell, the DFT code's search for a lower state of the electrons was off. Satellites, vibrations and surfaces are left out."], "values": {"binding_energy_from_the_fermi_level_eV": 683.86, "counted_from": "the Fermi level"}, "structure": {"cell": {"a": 8.528, "c": 16.585}, "sites": [["Ba", "4c", 0, 0, 0], ["Ba", "16l", 0.1708, 0.6708, 0.1498], ["Ge", "4a", 0, 0, 0.25], ["Ge", "8h", 0.395, 0.895, 0], ["F", "4b", 0, 0.5, 0.25]], "relaxed_in": "r²SCAN", "starting_structure": "a calculated one from the Alexandria database"}, "ground_state": {"method": "r²SCAN", "program": "dft", "energy_above_hull_meV_per_atom": 11, "magnetic_order": "none"}, "notes_on_the_results": {"notes": ["The same calculation in plain r²SCAN gives 685.03 eV. Part of that difference is the core's own, and alike in all of the element's crystals."]}, "run_times": {"this_property": ["HSE06 single point (18 atoms, 54 k-points): 66 s on 16 vCPUs (AMD EPYC).", "HSE06 ΔSCF core-level binding energy from a ground state and a spin-polarised core-hole run (36 atoms, 3×3×3 k-mesh): 95 min on 32 vCPUs (Intel Xeon).", "r²SCAN single point (18 atoms, 54 k-points): 25 s on 4 vCPUs (AMD EPYC).", "r²SCAN ΔSCF core-level binding energy from a ground state and a spin-polarised core-hole run (36 atoms, 3×3×3 k-mesh): 8.5 min on 16 vCPUs (AMD EPYC).", "Together these used 53 vCPU-hours."]}}